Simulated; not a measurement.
{"stack_from_the_bottom_up": "CoSi(001) | about 7.5 F atoms per nm² | CoSi(001)", "subject": "The electrical resistance and the adhesion of a join that holds foreign atoms, such as an etch, a precursor or the air leaves, as at the floor of a via in a chip's wiring.", "series": ["Conductors on both sides of about 7.5 F atoms per nm² (what changes is the conductor)", "About 7.5 foreign atoms per nm² between two crystals of CoSi(001) (what changes is their element)"], "method": {"structure": "Plane-wave PAW r²SCAN in our DFT code, at 0 K, with a smooth cutoff centred on 570 eV and no spin–orbit coupling. The slab has 174 atoms and 77 Å², with vacuum beyond it and a dipole correction. Its crystals share one plane lattice, at which each bulk was relaxed along the normal. Each lead's outer planes keep that bulk's spacing, and the upper ones move as one block. The rest was relaxed with 12 k-points in the plane and 0.2 eV of Gaussian smearing, with spin. The candidate forms were ranked without spin, and only the lowest few were tried with it.", "search": "The learned potentials PET-MAD-XS and PET-MAD proposed forms, in 945 relaxations and short anneals. Those varied each crystal's translation and twin, the foreign atoms' places, those of a compound's unlike atoms, and the number of each lead's atoms at its face (by whole formula units), which come from or go to its bulk. 3 of 4 independent searches ended within 0.01 J/m² of PET-MAD's lowest. r²SCAN relaxed 12 forms, and the lowest that kept both leads' crystals whole is given, whose start PET-MAD had put 0.07 J/m² over its own. The faces, their orientation and the repeat were chosen, and the foreign atoms were kept at the join and from forming a gas's molecules, so their loss wasn't tried.", "resistance": "Landauer transmission at zero bias between two semi-infinite perfect crystals, from plane-wave PAW DFT in our DFT code, in r²SCAN, PBEsol and LDA, all on one structure. The junction's potential comes from a slab of 350 atoms, with about 15 Å or more of each crystal, k-points that span 38 Å or more, Fermi–Dirac occupations at 300 K and no search for lower electronic states. Each crystal's potential comes from a bulk run of its own. The plane waves fade out smoothly around 570 eV in r²SCAN, 510 eV in PBEsol and 570 eV in LDA. The conductance per area, G, is averaged over the electrons' energies at 300 K, with the atoms at rest, and is summed over 730 inequivalent k-points in r²SCAN, which the program refined. With G₁ and G₂ the perfect crystals' ballistic conductances, the specific resistance is 1/G − (1/G₁ + 1/G₂)/2, a formula that takes the arriving electrons' directions to be randomised. G is both spins' sum, as if they mixed freely in the crystals. 1 fΩ m² is 10⁻¹⁵ Ω m².", "adhesion": "The work of separation is the least that was found for a cut at the join, with the foreign atoms free to take any place on either face, so a fast crack may need more. The leads' atoms only relax after each such move, though that can rebuild a face. None comes from or goes to the bulk on parting, so the faces keep any vacancies of the join. The potentials relaxed 862 partings, and r²SCAN their best 6. Those came from two independent searches, whose works differed by 0.07 J/m² (10.4%). They tried other places for the foreign atoms only in cuts that ran among them or within about a plane of the nearest, though then from any depth, and only relaxed the other cuts. Each half keeps the stack's plane lattice, and was shaken and relaxed by r²SCAN, with no other search for reconstructions. The energies are single points with 24 k-points and 0.15 eV of smearing, extrapolated to none, each with a search for lower electronic states, which tries other magnetic orders in r²SCAN only. PBEsol and RPBE use r²SCAN's structures, scaled evenly to their own mean volume of the two leads."}, "checks_and_errors": {"resistance": "This method missed its lab check. On sharp joins of 27 pairs of elemental metals, the main method differed from the resistances measured in cold, mostly sputtered multilayers by a factor of 1.8 on average, with 16 too high, and several off by over threefold. A magnet counted by a quarter of the sum of its two spins' resistances. Without the 4 pairs that mix most in those samples the mean factor was 1.6. Where two pairs' measurements differ by over 75%, it ordered them rightly 83% of the time. Through a layer of h-BN it was many orders of magnitude under the one measurement, whose transferred sheet may not have been in clean contact. We found no usable measurement for a conducting liner, a residue or a compound's join. As a second code, SIESTA with TBtrans repeated 88 of our smaller junctions in PBEsol, on the same structures and by the same formula. Of those, 53 had a liner or residue, and 81 were drawn at random. It gave no result on 2 more. It hadn't finished 2 more. Our DFT code's whole resistance differed from SIESTA's by a median 1.9%, and by at most 17%.", "adhesion": "Works of adhesion missed our lab check, on 12 similar pairs, nearly all with Cu. Clean cells at 0 K differed from the measurements, most of which were made hot, by 99% of their size on average (10 too high).", "our_tests_of_these_stacks": "In 12 stacks, longer leads with refined k-points moved the resistance by under 4%, but by 9% through graphene. In eight, denser k-points moved the work by under 1%. The structure is far less sure. Nearly tied forms have differed twofold in resistance. In ten such joins a repeat of 1.6 to 2 times the area, with nearly the same amount, changed the resistance by a median 11% and by up to 33%. It changed the work by a median 11% and by up to 43%, except that the weakest join's doubled. Those changes include any misses of the searches. In 12 drawn at random, a search of twice the effort from another seed ended over 0.01 J/m² lower twice and higher twice, by up to 0.09 J/m² (about 4% of a typical work). ", "limits": "A join with foreign atoms is in the lowest form that was found with the conductors' faces free to rearrange, and not as a process would leave it. Leads of one conductor are aligned or twinned, so their clean join has no ordinary grain boundary and little or no resistance, whereas two conductors' has its own. The repeat is too small for wide islands. Semilocal functionals can make an oxide or a halide conduct too well."}, "layers_in_r²SCAN": {"lower CoSi": {"crystal": "B20", "surface_cells": 4, "principal_strains_in_the_plane_percent": [0.0, 0.0], "strain_along_the_normal_percent": 0.0}, "F": {"atoms": {"F": 6}, "atoms_per_nm2": 7.8, "range_of_their_heights_A": 0.88}, "upper CoSi": {"crystal": "B20", "surface_cells": 4, "principal_strains_in_the_plane_percent": [0.0, 0.0], "strain_along_the_normal_percent": 0.0, "least_angle_between_its_closest_rows_and_those_of_the_crystal_below_deg": 0}, "the_conductor's_atoms_at_the_join_beyond_two_perfect_faces": 8}, "resistance": {"by_method": {"r²SCAN": {"specific_resistance_fOhm_m2": 116, "conductance_per_fOhm_m2": 0.007617, "perfect_crystal's_ballistic_conductance_per_fOhm_m2": 0.0657, "percent_of_channels_reflected": 88.4, "specific_resistance_by_spin_fOhm_m2": {"up": 142, "down": 519}, "program's_estimate_of_the_k_sum's_error_in_the_conductance_percent": 0.8}, "PBEsol": {"specific_resistance_fOhm_m2": 51.7, "conductance_per_fOhm_m2": 0.01536, "perfect_crystal's_ballistic_conductance_per_fOhm_m2": 0.0749, "percent_of_channels_reflected": 79.5, "specific_resistance_by_spin_fOhm_m2": {"up": 114, "down": 100}, "program's_estimate_of_the_k_sum's_error_in_the_conductance_percent": 0.9}, "LDA": {"specific_resistance_fOhm_m2": 50.6, "conductance_per_fOhm_m2": 0.01577, "perfect_crystal's_ballistic_conductance_per_fOhm_m2": 0.078, "percent_of_channels_reflected": 79.8, "specific_resistance_by_spin_fOhm_m2": {"up": 118, "down": 86.3}, "program's_estimate_of_the_k_sum's_error_in_the_conductance_percent": 0.9}}, "range_across_methods_as_percent_of_their_mean": 89.9, "what_it_adds_to_a_via_of_10_by_10_nm_in_r²SCAN_ohm": 1160, "spin": "r²SCAN's resistance is with spin, and with moments of up to 1.7 μB at or near the join. Without spin the same structure has 75.7 fΩ m² (35% less), though that slab has about 15 Å of each crystal, k-points that span 57 Å and Fermi–Dirac occupations at 300 K. PBEsol and LDA kept moments too, so the value without spin needn't be the truer one.", "r²SCAN_without_spin": {"specific_resistance_fOhm_m2": 75.7, "conductance_per_fOhm_m2": 0.01099, "perfect_crystal's_ballistic_conductance_per_fOhm_m2": 0.0657, "percent_of_channels_reflected": 83.3, "program's_estimate_of_the_k_sum's_error_in_the_conductance_percent": 0.9, "doubts": ["In r²SCAN: the program recommends a higher cutoff, though in four stacks with CoSi one that was 1.6 times as high changed PBEsol's resistance by under 0.3%.", "Some of these results are doubtful; see the notes after them."], "notes_on_the_results": {"doubts": ["In r²SCAN: a crystal has few channels. "]}}}, "adhesion": {"the weakest cut": {"work_of_separation_J_m2": {"r²SCAN": 0.68, "PBEsol": 0.61, "RPBE": 0.1}, "F_atoms_on_each_half": {"lower": 4, "upper": 2}, "outer_layers_of_each_relaxed_half_ending_at_its_face": {"lower": "4 Co + 4 Si / 4 Co + 4 Si / 4 Co + 4 Si (over 0.8 Å) / 4 F", "upper": "4 Co + 4 Si / 8 Co + 8 Si (over 1.0 Å) / 2 F"}, "work_functions_of_the_parted_faces_in_r²SCAN_eV": {"lower half": 5.81, "upper half": 5.42}}}, "other_low_forms": [{"r²SCAN_energy_over_the_given_form_J_m2": 0.096, "the_conductor's_atoms_at_the_join_beyond_two_perfect_faces": 0, "r²SCAN_specific_resistance_fOhm_m2": 257, "doubts": ["In r²SCAN: the program recommends a higher cutoff, though in four stacks with CoSi one that was 1.6 times as high changed PBEsol's resistance by under 0.3%.", "Some of these results are doubtful; see the notes after them."], "notes_on_the_results": {"doubts": ["In r²SCAN: a crystal has few channels. "]}}, {"r²SCAN_energy_over_the_given_form_J_m2": 0.116, "the_conductor's_atoms_at_the_join_beyond_two_perfect_faces": 0, "r²SCAN_specific_resistance_fOhm_m2": 580, "doubts": ["In r²SCAN: the program recommends a higher cutoff, though in four stacks with CoSi one that was 1.6 times as high changed PBEsol's resistance by under 0.3%.", "Some of these results are doubtful; see the notes after them."], "notes_on_the_results": {"doubts": ["In r²SCAN: a crystal has few channels. "]}}], "with_copper_for_comparison": {"Cu(111) | about 7.5 F atoms per nm² | Cu(111)": {"specific_resistance_fOhm_m2": {"r²SCAN": 1.11, "PBEsol": 1.05, "LAK": 1.14}, "work_of_separation_J_m2": {"r²SCAN": 1.47, "PBEsol": 1.47, "RPBE": 0.62}, "notes": ["On parting, 1 Cu of the leads moved by over 1 Å (up to 2.7), and the work includes whatever that rebuilding gains."]}}, "bonds_and_charges_in_r²SCAN": {"F": {"its_atoms": {"F": {"atoms": 6, "mean_bader_charge_e": -0.89, "mean_hirshfeld_moment_muB": 0.01}}, "their_neighbours": {"F-F": {"shortest_A": 2.4}, "F-Si": {"shortest_A": 1.6, "within_2.02_A": {"for_each_atom": 1.0, "mean_A": 1.64}}, "F-Co": {"shortest_A": 2.01, "within_2.24_A": {"for_each_atom": 0.5, "mean_A": 2.1}}}, "the_leads'_atoms_within_its_range_of_heights": {"Si": {"atoms": 3, "mean_bader_charge_e": 1.02, "mean_hirshfeld_moment_muB": -0.05}, "Co": {"atoms": 1, "mean_bader_charge_e": 0.07, "mean_hirshfeld_moment_muB": 1.24}}, "the_leads'_atoms_that_it_touches_beyond_that_range": {"Co": {"atoms": 3, "mean_bader_charge_e": -0.08, "mean_hirshfeld_moment_muB": 0.91}, "Si": {"atoms": 1, "mean_bader_charge_e": 2.52, "mean_hirshfeld_moment_muB": 0.0}}}, "the leads' deeper relaxed planes": {"lower CoSi": {"Co": {"atoms": 16, "mean_bader_charge_e": -0.48, "mean_hirshfeld_moment_muB": 0.27}, "Si": {"atoms": 16, "mean_bader_charge_e": 0.51, "mean_hirshfeld_moment_muB": -0.02}}, "upper CoSi": {"Co": {"atoms": 16, "mean_bader_charge_e": -0.5, "mean_hirshfeld_moment_muB": 0.03}, "Si": {"atoms": 16, "mean_bader_charge_e": 0.52, "mean_hirshfeld_moment_muB": 0.0}}}, "net_bader_charge_e_per_nm2": {"F": -7.0}}, "notes": ["From the bottom up, the repeat's layers of atoms around the F are 4 Co + 4 Si / 8 Co + 8 Si (over 1.2 Å) / 1 Co / 6 F + 4 Si + 3 Co (over 1.7 Å) / 8 Co + 8 Si (over 1.2 Å) / 4 Co + 4 Si, with 1.8, 1.6, 1.3, 2.6 and 1.8 Å between their mean heights. The plane there that the fewest bonds between the leads' atoms cross has 25% as many as in the lower crystal, counting a bond as fading from 2.36 to 2.64 Å.", "On parting, 3 Co + 2 Si of the leads moved by over 1 Å (up to 3.9), and the work includes whatever that rebuilding gains.", "A small or negative work, as in RPBE, is unsure, since these methods have no long-range dispersion and only r²SCAN relaxed the gap.", "In r²SCAN, PBEsol and LDA: a crystal has few channels. ", "In r²SCAN, PBEsol and LDA: the program recommends a higher cutoff, though in four stacks with CoSi one that was 1.6 times as high changed PBEsol's resistance by under 0.3%.", "In PBEsol and LDA: some or all of the moments that the run started with faded.", "The largest moment between the leads is 1.7 μB in r²SCAN, 1.2 μB in PBEsol and 1.0 μB in LDA.", "r²SCAN found moments of up to 1.7 μB in the stack, 1.3 μB in the lower half and 1.1 μB in the upper half, counting the slab's far faces.", "PBEsol found moments of up to 1.2 μB in the stack and 0.9 μB in the lower half, counting the slab's far faces.", "RPBE found moments of up to 1.4 μB in the stack, 1.1 μB in the lower half and 0.6 μB in the upper half, counting the slab's far faces."], "structure": {"about": "The relaxed slab. Its first 32 atoms and its next 32 are perfect crystal, which the lower and the upper lead continue.", "cell_A": [[8.7648, 0.0, 0.0], [0.0, 8.7648, 0.0], [0.0, 0.0, 37.0]], "atoms_A": [["Co", 3.106, 2.191, 9.606], ["Co", 3.106, 6.574, 9.606], ["Co", 7.488, 2.191, 9.606], ["Co", 7.488, 6.574, 9.606], ["Si", 2.238, 0.047, 9.559], ["Si", 2.238, 4.429, 9.559], ["Si", 6.621, 0.047, 9.559], ["Si", 6.621, 4.429, 9.559], ["Si", 0.868, 2.238, 8.738], ["Si", 0.868, 6.621, 8.738], ["Si", 5.25, 2.238, 8.738], ["Si", 5.25, 6.621, 8.738], ["Co", 0.0, 0.0, 8.691], ["Co", 0.0, 4.382, 8.691], ["Co", 4.382, 0.0, 8.691], ["Co", 4.382, 4.382, 8.691], ["Co", 2.191, 0.915, 7.415], ["Co", 2.191, 5.297, 7.415], ["Co", 6.574, 0.915, 7.415], ["Co", 6.574, 5.297, 7.415], ["Si", 3.059, 3.059, 7.368], ["Si", 3.059, 7.441, 7.368], ["Si", 7.441, 3.059, 7.368], ["Si", 7.441, 7.441, 7.368], ["Si", 0.047, 0.868, 6.547], ["Si", 0.047, 5.25, 6.547], ["Si", 4.429, 0.868, 6.547], ["Si", 4.429, 5.25, 6.547], ["Co", 0.915, 3.106, 6.5], ["Co", 0.915, 7.488, 6.5], ["Co", 5.297, 3.106, 6.5], ["Co", 5.297, 7.488, 6.5], ["Co", 3.499, 3.293, 27.436], ["Co", 3.499, 7.676, 27.436], ["Co", 7.882, 3.293, 27.436], ["Co", 7.882, 7.676, 27.436], ["Si", 2.632, 1.055, 27.483], ["Si", 2.632, 5.437, 27.483], ["Si", 7.014, 1.055, 27.483], ["Si", 7.014, 5.437, 27.483], ["Si", 5.643, 3.246, 28.303], ["Si", 5.643, 7.629, 28.303], ["Si", 1.261, 3.246, 28.303], ["Si", 1.261, 7.629, 28.303], ["Co", 4.776, 1.102, 28.35], ["Co", 4.776, 5.484, 28.35], ["Co", 0.393, 1.102, 28.35], ["Co", 0.393, 5.484, 28.35], ["Co", 2.585, 0.187, 29.627], ["Co", 2.585, 4.57, 29.627], ["Co", 6.967, 0.187, 29.627], ["Co", 6.967, 4.57, 29.627], ["Si", 3.452, 2.426, 29.674], ["Si", 3.452, 6.808, 29.674], ["Si", 7.835, 2.426, 29.674], ["Si", 7.835, 6.808, 29.674], ["Si", 4.823, 0.235, 30.494], ["Si", 4.823, 4.617, 30.494], ["Si", 0.441, 0.235, 30.494], ["Si", 0.441, 4.617, 30.494], ["Co", 5.69, 2.379, 30.542], ["Co", 5.69, 6.761, 30.542], ["Co", 1.308, 2.379, 30.542], ["Co", 1.308, 6.761, 30.542], ["Co", 2.159, 0.933, 16.016], ["Co", 2.213, 5.444, 16.161], ["Co", 6.63, 0.906, 16.315], ["Co", 6.577, 5.376, 16.209], ["Si", 2.965, 3.015, 16.298], ["Si", 3.029, 7.588, 16.04], ["Si", 7.451, 3.129, 16.393], ["Si", 7.418, 7.499, 16.162], ["Si", -0.007, 0.864, 15.486], ["Si", 0.0, 5.269, 15.514], ["Si", 4.437, 0.916, 15.59], ["Si", 4.445, 5.351, 15.394], ["Co", 0.883, 3.154, 15.26], ["Co", 0.854, 7.496, 15.16], ["Co", 5.314, 3.131, 15.298], ["Co", 5.263, 7.544, 15.21], ["Co", 3.129, 2.188, 14.011], ["Co", 3.117, 6.589, 13.952], ["Co", 7.502, 2.189, 14.052], ["Co", 7.487, 6.563, 13.989], ["Si", 2.213, 0.05, 13.908], ["Si", 2.245, 4.443, 14.022], ["Si", 6.62, 0.085, 14.024], ["Si", 6.627, 4.435, 14.022], ["Si", 0.864, 2.238, 13.169], ["Si", 0.843, 6.606, 13.112], ["Si", 5.248, 2.246, 13.185], ["Si", 5.257, 6.624, 13.13], ["Co", 8.707, -0.001, 13.069], ["Co", 8.725, 4.368, 13.095], ["Co", 4.355, -0.005, 13.058], ["Co", 4.356, 4.378, 13.116], ["Co", 2.194, 0.936, 11.808], ["Co", 2.189, 5.288, 11.824], ["Co", 6.564, 0.929, 11.849], ["Co", 6.578, 5.295, 11.83], ["Si", 3.058, 3.063, 11.774], ["Si", 3.05, 7.442, 11.734], ["Si", 7.438, 3.056, 11.768], ["Si", 7.432, 7.437, 11.757], ["Si", 0.049, 0.876, 10.94], ["Si", 0.046, 5.246, 10.943], ["Si", 4.436, 0.883, 10.938], ["Si", 4.43, 5.247, 10.952], ["Co", 0.917, 3.108, 10.901], ["Co", 0.905, 7.489, 10.89], ["Co", 5.299, 3.11, 10.905], ["Co", 5.303, 7.501, 10.896], ["Co", 2.596, 0.123, 21.053], ["Co", 2.679, 4.441, 20.901], ["Co", 6.97, 0.175, 20.777], ["Co", 6.996, 4.51, 20.625], ["Si", 3.42, 2.261, 21.057], ["Si", 3.37, 6.775, 20.931], ["Si", 7.847, 2.327, 20.905], ["Si", 7.816, 6.767, 20.794], ["Si", 4.832, 0.195, 21.569], ["Si", 4.886, 4.545, 21.644], ["Si", 0.397, 0.203, 21.545], ["Si", 0.435, 4.581, 21.387], ["Co", 5.67, 2.347, 21.814], ["Co", 5.711, 6.716, 21.772], ["Co", 1.269, 2.364, 21.83], ["Co", 1.258, 6.702, 21.804], ["Co", 3.52, 3.288, 23.103], ["Co", 3.511, 7.647, 23.073], ["Co", 7.904, 3.319, 23.001], ["Co", 7.88, 7.673, 23.005], ["Si", 2.612, 1.037, 23.13], ["Si", 2.631, 5.411, 23.071], ["Si", 7.018, 1.038, 23.042], ["Si", 7.052, 5.418, 23.013], ["Si", 5.665, 3.24, 23.907], ["Si", 5.651, 7.634, 23.888], ["Si", 1.25, 3.264, 23.903], ["Si", 1.249, 7.627, 23.894], ["Co", 4.764, 1.102, 23.963], ["Co", 4.777, 5.493, 23.944], ["Co", 0.362, 1.107, 23.959], ["Co", 0.368, 5.499, 23.952], ["Co", 2.576, 0.175, 25.248], ["Co", 2.583, 4.573, 25.243], ["Co", 6.972, 0.183, 25.222], ["Co", 6.975, 4.568, 25.216], ["Si", 3.452, 2.419, 25.297], ["Si", 3.45, 6.797, 25.285], ["Si", 7.832, 2.429, 25.274], ["Si", 7.828, 6.808, 25.275], ["Si", 4.83, 0.23, 26.094], ["Si", 4.831, 4.616, 26.09], ["Si", 0.437, 0.23, 26.097], ["Si", 0.44, 4.616, 26.094], ["Co", 5.698, 2.379, 26.152], ["Co", 5.695, 6.76, 26.146], ["Co", 1.303, 2.377, 26.149], ["Co", 1.303, 6.757, 26.15], ["F", 4.698, 1.328, 18.665], ["Si", 1.445, 0.563, 17.952], ["Co", 4.765, 5.65, 19.636], ["F", 0.418, 8.153, 18.326], ["Si", 2.843, 4.853, 18.782], ["Co", 4.395, 4.332, 17.355], ["F", 1.44, 5.473, 18.165], ["Si", 6.069, 0.344, 18.547], ["Co", 7.307, 2.396, 18.661], ["Co", 4.751, 3.297, 19.495], ["F", 0.753, 1.836, 18.691], ["Si", 6.551, 4.575, 18.342], ["F", 2.577, 0.142, 19.042], ["F", 5.219, 7.684, 18.476]]}, "run_times": ["r²SCAN relaxation of a bulk crystal, in our DFT code (8 atoms): 15 s on 16 vCPUs (AMD EPYC).", "r²SCAN relaxation of the bulk crystals on their common plane lattice, in our DFT code (8 atoms): 30 s on 16 vCPUs (AMD EPYC).", "search for the stack's forms with the learned potentials PET-MAD-XS and PET-MAD, 4 runs (166 atoms): 2,594 to 4,757 s each on 16 vCPUs (AMD EPYC).", "r²SCAN relaxation of the stack, in our DFT code, 15 runs (166 to 174 atoms): 24 to 98 s each on one H200.", "r²SCAN single point of a strained bulk crystal, in our DFT code (8 atoms): 42 s on 16 vCPUs (AMD EPYC).", "r²SCAN single point, in our DFT code, 10 runs (82 to 174 atoms): 92 to 1,116 s each on one H200.", "search for the weakest cut with the learned potentials PET-MAD-XS and PET-MAD, 2 runs (174 atoms): 552 to 965 s each on 16 vCPUs (AMD EPYC).", "r²SCAN relaxation of one of the parted halves, in our DFT code, 14 runs (80 to 94 atoms): 10 to 27 s each on one H200.", "PBEsol relaxation of a bulk crystal, in our DFT code (8 atoms): 16 s on 16 vCPUs (AMD EPYC).", "PBEsol single point, in our DFT code, 3 runs (82 to 174 atoms): 27 to 55 s each on one H200.", "RPBE relaxation of a bulk crystal, in our DFT code (8 atoms): 23 s on 16 vCPUs (AMD EPYC).", "RPBE single point, in our DFT code, 3 runs (82 to 174 atoms): 20 to 48 s each on one H200.", "r²SCAN transmission in our DFT code, 7 runs (342 to 350 atoms): 406 to 6,299 s each on one H100.", "PBEsol transmission in our DFT code, 2 runs (350 atoms): 416 to 1,770 s each on one H100.", "LDA transmission in our DFT code, 2 runs (350 atoms): 1,150 to 3,315 s each on one H100."]}